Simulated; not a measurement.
{"formula": "BiSbTeO6", "space_group": "P-31c", "property": "refractive index and optical absorption", "method": {"name": "r²SCAN with spin–orbit coupling, by independent particles, with the shift that would give HSE06's gap without the coupling, and without excitons, local fields or phonons", "program": "dft", "known_error": "In our tests it missed 15 measured gaps of compounds of Tl, Pb or Bi by 0.4 eV on average, mostly too low, and eight refractive indices were 4% too high."}, "notes": ["Each transition is smeared by 0.1 eV, which limits how well an onset is placed.", "The remaining notes are on the crystal's structure and ground state.", "The gap in r²SCAN is typically 20 to 30% too narrow, by our tests.", "With spin–orbit coupling a gap in r²SCAN is usually too narrow, so it needn't be nearer the real one than the gap without."], "caution": "Some of these results are doubtful; see the notes after them.", "values": {"refractive_index_at_long_wavelengths": 2.47, "electronic_permittivity": 6.09, "refractive_index_at_589_nm": 2.8, "refractive_index_at_589_nm_by_polarisation": {"across c": 2.76, "along c": 2.87}, "birefringence_at_long_wavelengths": 0.076, "birefringence_at_589_nm": 0.11, "abbe_number": null, "onset_of_direct_absorption_at_1_per_μm_eV": 2.17, "onset_above_band_gap_eV": 0.27, "onset_of_direct_absorption_at_10_per_μm_eV": 2.54, "direct_absorption_at_589_nm_per_μm": 0.53, "efficiency_of_an_ideal_solar_cell_0.5_μm_thick_by_direct_absorption_percent": 16.6}, "structure": {"cell": {"a": 5.536, "c": 9.78}, "sites": [["Bi", "2b", 0, 0, 0], ["Sb", "2c", "1/3", "2/3", 0.25], ["Te", "2d", "2/3", "1/3", 0.25], ["O", "12i", 0.0256, 0.3723, 0.1377]], "relaxed_in": "r²SCAN", "starting_structure": "a calculated one from the Alexandria database"}, "ground_state": {"method": "r²SCAN", "program": "dft", "energy_above_hull_meV_per_atom": 169, "magnetic_order": "none"}, "notes_on_the_results": {"notes": ["Every transition is moved up by 0.57 eV, which without the coupling would make the least direct gap 2.30 eV, as in HSE06. The coupling narrows r²SCAN's least direct gap by 0.21 eV, to 1.52 eV, which the shift makes 2.09 eV. It narrows r²SCAN's band gap by 0.40 eV, and the same change turns the 2.30 eV in HSE06 into 1.90 eV.", "Some polarisation reaches 1 per μm at 2.09 eV, and at 2.34 eV all of them do, a spread of 0.25 eV. By axis, it is first reached at 2.34 eV across c and 2.09 eV along c.", "Up to 9 eV, the mean ε₂, smoothed by 0.1 eV, has peaks of 4.2 at 2.8 eV and 7.8 at 5.7 eV.", "Light of 589 nm lies above the direct gap, so the index there is the real part of a complex one, which we haven't tested and which can change fast with the wavelength. The mean index rises by 0.4300 from 656 to 486 nm, for an Abbe number of 4.2, which doesn't count, since the crystal absorbs at or near those wavelengths.", "Sunlight (AM1.5G) offers 16.9 mA/cm² above the band gap of 1.90 eV, of which a film 500 nm thick on a mirror, with no reflection at its front, absorbs 11.3 by direct transitions. With only the radiative loss of a perfect absorber with that gap, a film's efficiency would be 16.6%.", "Without the coupling, by the same functional and shift, absorption would reach 1 per μm at 2.41 eV, which is 0.11 eV above its band gap of 2.30 eV; the spread between polarisations would be 0.59 eV; the index at 589 nm would be 2.58; a film's efficiency would be 13.3%."]}, "run_times": {"this_property": ["r²SCAN single point (18 atoms, 48 k-points): 9 s on 4 vCPUs (AMD EPYC).", "HSE06 single point with band energies (18 atoms, 48 k-points, bands at 2 k-points): 30 s on 16 vCPUs (AMD EPYC).", "r²SCAN+SOC single point with band energies (18 atoms, 48 k-points, with a search for the band edges over many further k-points): 11 s on 16 vCPUs (AMD EPYC).", "r²SCAN+SOC single point with independent-particle optics (18 atoms, 75 k-points, 4,800-point k-mesh for the optics, 276 bands): 13 min on 16 vCPUs (AMD EPYC).", "r²SCAN single point with independent-particle optics (18 atoms, 75 k-points, 4,800-point k-mesh for the optics, 138 bands): 93 s on 16 vCPUs (AMD EPYC).", "r²SCAN single point with independent-particle optics (18 atoms, 75 k-points, 138 bands, k·p interpolation between the k-points): 62 s on 4 vCPUs (AMD EPYC).", "Together these used 4.1 vCPU-hours."]}}